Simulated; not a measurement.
{"formula": "Ni9Sn2S2", "space_group": "I-4m2", "property": "plasma frequency and Fermi velocity", "method": {"name": "r²SCAN", "program": "The DFT code and BoltzTraP2 26.3.1", "known_error": "In our tests on 28 metals, its plasma frequencies missed the measured ones by 13% in the median and were mostly too high, most of all in the magnets Fe and FeSn, at 1.7 and 2.6 times the measured."}, "notes": ["BoltzTraP2 interpolated the bands from 335 irreducible k-points. The sums over the Fermi surface are at 300 K, without spin–orbit coupling. The plasma frequency is Drude's, unscreened. All electrons are taken to have one mean free path λ, which isn't calculated. Correlations that make electrons heavier are left out."], "values": {"plasma_frequency_eV": 3.05, "rms_fermi_velocity_1e5_m_per_s": 3.01, "resistivity_times_mean_free_path_1e-16_ohm_m2": 16.7, "lowest_plasma_frequency_eV": 1.89, "highest_plasma_frequency_eV": 3.49, "resistivity_times_mean_free_path_along_best_axis_1e-16_ohm_m2": 12.8, "resistivity_times_mean_free_path_along_worst_axis_1e-16_ohm_m2": 43.9}, "structure": {"cell": {"a": 3.677, "c": 24.829}, "sites": [["Ni", "2a", 0, 0, 0], ["Ni", "4e", 0, 0, 0.1007], ["Ni", "4e", 0, 0, 0.25], ["Ni", "4e", 0, 0, 0.4009], ["Ni", "4f", 0, 0.5, 0.1774], ["Sn", "4f", 0, 0.5, 0.6747], ["S", "4f", 0, 0.5, 0.0501]], "relaxed_in": "r²SCAN", "starting_structure": "a calculated one from the Materials Project"}, "ground_state": {"method": "r²SCAN", "program": "dft", "energy_above_hull_meV_per_atom": 8, "magnetic_order": "none"}, "notes_on_the_results": {"notes": ["The plasma frequency is 3.49 eV in the ab plane and 1.89 along c, with a root mean square of 3.05. On their own k-mesh, these sums have 0.51 states per eV and atom at the Fermi level.", "The resistivity times λ is 12.8 × 10⁻¹⁶ Ω m² in the ab plane and 43.9 along c, with a harmonic mean of 16.7."]}, "run_times": {"this_property": ["r²SCAN single point with band energies (13 atoms, 256 k-points, bands at 63 k-points): 28 s on 4 vCPUs (AMD EPYC).", "r²SCAN single point with band energies, 4 runs (13 atoms, 256 k-points): from 17 s (bands at 132 k-points) to 36 s (bands at 320 k-points) on 16 vCPUs (AMD EPYC), summing to 2.0 min.", "BoltzTraP2, band interpolation and Boltzmann transport, 3 runs (13 atoms, 13 bands): from 4 s (63 irreducible k-points) to 6 s (335 irreducible k-points) on 4 vCPUs (AMD EPYC), summing to 16 s.", "Together these used 35 vCPU-minutes."]}}